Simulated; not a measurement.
{"formula": "KInBr3", "space_group": "P-3", "property": "point defect", "of": {"defect": "Se on Br's site", "site": ["Br", "6g", 0.086, 0.3898, 0.1243]}, "method": {"name": "r²SCAN+rVV10 supercell at one k-point, searched from several starting structures in PBEsol, corrected for its size, and set against HSE06's band edges", "program": "VASP 6.6.1, with our DFT code for the band edges and the permittivity, and pydefect 0.10.1 for the correction", "known_error": "Twenty-four acceptors' levels were 0.26 eV from measured ones on average, and mostly too deep, and localised holes were up to 0.8 eV too deep; formation energies were 0.5 eV off for Schottky and Frenkel pairs, nearly all in halides, and a like calculation of neutral oxygen vacancies was 0.8 eV off."}, "notes": ["Charges from +3 to −1 were calculated, in a supercell of 60 atoms whose images lie 13.7 Å apart. There, at one mean-value k-point, away from Γ, VASP relaxed 19 defect structures with PBEsol, and then, with r²SCAN+rVV10, the best at each charge that the defect held. A relaxation stops, often at its first step in the second functional, once it is predicted to gain under 4 meV more in the first or 8 meV in the second, and that gain is counted. One that runs out of steps may have up to 50 meV left. The size correction (after Kumagai and Oba) uses a static permittivity of 6.9 to 7.7 by axis. Of two sites it is on the one that is lowest at a charge of −1, by 0.36 eV in PBEsol. Its other charges were started only there, and on another site its levels may differ.", "The remaining notes are on the crystal's structure and ground state.", "The gap of a halide in r²SCAN+rVV10 is typically 25 to 35% too narrow, by our tests."], "caution": "Some of these results are doubtful; see the notes after them.", "values": {"host_band_gap_eV": 3.32, "stable_charges": [3, 2, 1, 0, -1], "transition_levels": [{"charges": "+3/+2", "above_valence_band_eV": 0.28, "below_conduction_band_eV": 3.05}, {"charges": "+2/+1", "above_valence_band_eV": 0.53, "below_conduction_band_eV": 2.79}, {"charges": "+1/0", "above_valence_band_eV": null, "below_conduction_band_eV": null}, {"charges": "0/-1", "above_valence_band_eV": 1.8, "below_conduction_band_eV": 1.52, "kind": "hole localised at the defect"}], "formation_energy_with_fermi_level_at_valence_band_top_eV": {"+3": -0.82, "+2": -0.55, "+1": -0.01, "0": 1.15, "-1": 2.95}, "formation_energy_with_fermi_level_in_mid_gap_eV": 1.15, "growth_for_these_energies": {"favours_the_defect": "most", "chemical_potentials_from_elements_at_0_K_eV": {"Se": -0.8, "Br": -1.22}, "in_equilibrium_with": ["solid KBr from the Materials Project", "solid InSeBr (structure by analogy)"]}, "unpaired_electrons": {"+3": 0, "+2": 1, "+1": 0, "0": 1, "-1": 0}, "capture_of_a_carrier": {"charge_before": 0, "captures": "electron", "zero_phonon_line_eV": 1.52, "relaxation_energy_eV": 0.71, "mean_phonon_energy_meV": 15, "huang_rhys_factor": 46.1, "classical_barrier_to_nonradiative_capture_eV": 0.23, "emission_peak_if_radiative_eV": 0.81, "emission_width_at_300_K_eV": 0.46}}, "structure": {"cell": {"a": 8.469, "c": 10.733}, "sites": [["K", "2c", 0, 0, 0.2379], ["K", "2d", "1/3", "2/3", 0.3714], ["In", "2d", "1/3", "2/3", 0.7428], ["In", "2d", "1/3", "2/3", 0.997], ["Br", "6g", 0.086, 0.3898, 0.1243], ["Br", "6g", 0.0956, 0.3811, 0.6193]], "relaxed_in": "r²SCAN+rVV10", "starting_structure": "a calculated one from the Materials Project"}, "ground_state": {"method": "r²SCAN+rVV10", "program": "our DFT code", "energy_above_hull_meV_per_atom": 0, "magnetic_order": "none"}, "notes_on_the_results": {"notes": ["Aligned by the mean electrostatic potential, HSE06's valence-band top lies 0.30 eV below r²SCAN+rVV10's, and its conduction-band bottom 0.24 eV above r²SCAN+rVV10's, whose gap is 2.79 eV with the supercell's settings. Unless it is said below, a deep level stays put while those edges move, so its depth changes by that edge's shift.", "The level (+1/0) isn't settled, since if the localised hole comes out too deep, it comes out too near the valence band. The crossing (+1/−1) doesn't depend on that, and lies 1.48 eV above the valence-band top. At the level (0/−1) the hole is localised on a single Se (one with 2 In and 2 K neighbours). Its energy is taken from the orbital that it empties, in the distorted cell with that orbital filled, since r²SCAN would spread it out, and moves with the valence-band top from r²SCAN to HSE06.", "At a charge of −1, it has 2 In at 2.51 to 2.74 Å, where Br had 1 In at 2.62 Å, and lies 0.3 Å off the site. At a charge of +1, it has 2 In at 2.48 Å, where Br had 1 In at 2.62 Å, and lies 2.4 Å off the site, and one In atom has moved 1.1 Å away from the defect's site. At a charge of +2, with one unpaired electron and 78% of the atoms' spin on one Se and one Br, it has 2 In at 2.55 Å and 1 Br at 3.05 Å, where Br had 1 In at 2.62 Å, and lies 2.4 Å off the site, and one In atom has moved 1.2 Å away from the defect's site. At a charge of +3, it has 2 Br at 2.49 to 2.75 Å and 2 In at 2.64 Å, where Br had 1 In at 2.62 Å, and lies 2.4 Å off the site, and one In atom has moved 1.2 Å away from the defect's site. At a charge of 0 the defect has the localised hole. 79% of its orbital is on one Se. The Se's 2 bonds to In, of 2.51 to 2.74 Å, lengthen by between 0.09 and 0.35 Å, and its 2 bonds to K, of 3.22 to 3.56 Å, lengthen by between 0.14 and 0.24 Å.", "At a charge of 0 the defect can capture an electron from the conduction-band bottom, which frees 1.52 eV. The atoms then move, by 6.4 amu^½ Å in mass-weighted distance, and give 0.71 eV to phonons, so the emission peaks at 0.81 eV. Of that relaxation, 0.24 eV is the correction for the cell's size, mostly for the ions' polarisation beyond it. The motion and its forces are only those within the cell. By the forces that set off that motion, the phonons' mean energy is 15 meV, and so the Huang–Rhys factor is 46. That makes the band 0.25 eV wide at half its height in the cold, and 0.46 eV at 300 K. The two states' parabolas cross 0.23 eV up, which is the classical barrier to capture without light. Any error in HSE06's gap passes into these energies. Stiff modes rule the phonons' mean energy, so the Huang–Rhys factor is a lower bound. The electron is taken from its band's edge, though by this method it first traps itself in this crystal, by 0.42 eV, which would lower the zero-phonon line by as much. In our tests in GaN, this method's emission peaks were 0.15 to 0.9 eV too low.", "At a charge of +3, +1, 0 and −1 at least one starting structure didn't settle, or rearranged the whole cell, and is left out. That near the valence-band top, and at so high a charge, (+3/+2) may not lie in the gap at all, given the error of the correction for the cell's size.", "By this method a hole also traps itself in the perfect crystal, by 0.47 eV, so no more than the rest of its depth binds it to the defect.", "These numbers aren't settled, and are only for information. Counted from the valence-band top, the runs put the level (+1/0) at 1.16 eV.", "Br₂ is taken as no richer than at 1000 K and 1 bar, and all else is at 0 K. With the Fermi level less than 0.27 eV above the valence-band top, or less than 0.37 eV below the conduction-band bottom, its energy is below zero, so it would form until it had pushed the Fermi level back.", "The size correction reaches 1.8 eV, so the energy at a charge of +3 is less sure. The level (+3/+2) lies inside r²SCAN's own valence band, and would leave the gap if it moved with that edge to HSE06's. By this method, the last hole at a charge of +3 and +2 is bound hardly more deeply, if at all, than one that traps itself in the perfect crystal, which gains 0.47 eV with its self-interaction avoided. So it may belong or pass to the host, and those charges may not be stable. At a charge of +1, +2 and +3 it has moved so far that it is really an interstitial beside a vacancy. Only the nearest neighbours are listed, so longer bonds may be left out. HSE06 often makes so wide a gap too narrow, by a few tenths of an eV or, in the widest, by over 2 eV, so levels may lie further from one edge or both than is given, and one just inside the true gap may be missed. The edges' error also passes into the formation energies of charged states, and of those with a shallow or localised carrier."]}, "run_times": {"this_property": ["Our DFT code, r²SCAN single point (20 atoms, 18 k-points): 10 s on 4 vCPUs (AMD EPYC).", "Our DFT code, r²SCAN single point (20 atoms, 72 k-points): 9 s on 16 vCPUs (AMD EPYC).", "Our DFT code, r²SCAN single point with band energies, 2 runs (20 atoms, 18 k-points): 9 s (bands at 14 k-points) and 15 s (bands at 37 k-points) on 16 vCPUs (AMD EPYC).", "Our DFT code, r²SCAN single point with band energies (20 atoms, 18 k-points, bands at 7 k-points): 14 s on 4 vCPUs (AMD EPYC).", "Our DFT code, HSE06 single point (20 atoms, 18 k-points): 53 s on 32 vCPUs (AMD EPYC).", "Our DFT code, r²SCAN single point with band energies (20 atoms, 36 k-points, bands at 4 k-points): 13 s on 4 vCPUs (AMD EPYC).", "Our DFT code, r²SCAN DFPT Γ-point phonons, permittivity and Born charges with their ground state (20 atoms, 24 k-points, further k-points of its own for the field's response): 55 s on 16 vCPUs (AMD EPYC).", "pydefect, finite-size charge corrections, 37 runs: 2 to 5 s each on 4 vCPUs, summing to 91 s.", "Its runs, timed or not, include those on the perfect crystal, and any on an element, but not those behind its hull of competing phases."]}}